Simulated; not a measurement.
{"formula": "Mg14VZn", "space_group": "Amm2", "property": "electric field gradients and quadrupole couplings", "method": {"name": "r²SCAN", "program": "dft", "known_error": "In our tests on 74 crystals, none a known magnet or with a U, 83 quadrupole couplings lay typically 10% from the measured ones, but small ones can be far off, and in four salts with nearly degenerate d orbitals Fe's Mössbauer splittings were mostly 1.6 to 3 times too large."}, "notes": ["The gradients are for atoms at rest. Vzz is the tensor's principal value of largest size. A coupling is the size of eQVzz/h, for the isotope's tabulated quadrupole moment Q (Stone, IAEA, INDC(NDS)-0833, 2021). A site's number counts its element's sites in the structure's order.", "The remaining notes are on the crystal's structure and ground state.", "r²SCAN can give a metal moments that are too large, or that the real one lacks, and can choose the wrong order."], "caution": "Some of these results are doubtful; see the notes after them.", "structure": {"cell": {"a": 10.03, "b": 6.282, "c": 10.824}, "sites": [["Mg", "2a", 0, 0, 0.0008], ["Mg", "2a", 0, 0, 0.5], ["Mg", "4c", 0.2547, 0, 0.1674], ["Mg", "4c", 0.2519, 0, 0.6662], ["Mg", "4d", 0, 0.2495, 0.2524], ["Mg", "4e", 0.5, 0.2469, 0.747], ["Mg", "8f", 0.263, 0.25, 0.4216], ["V", "2b", 0.5, 0, 0.5009], ["Zn", "2b", 0.5, 0, -0.0003]], "relaxed_in": "r²SCAN", "starting_structure": "a calculated one from the Alexandria database"}, "values": {"sites": {"Mg1": {"Vzz_1e21_V_per_m2": null}, "Mg2": {"Vzz_1e21_V_per_m2": 0.23, "asymmetry": 0.52, "isotope": "25Mg", "quadrupole_coupling_size_MHz": 1.11, "highest_NQR_line_MHz": 0.319}, "Mg3": {"Vzz_1e21_V_per_m2": 0.1, "asymmetry": 0.5, "isotope": "25Mg", "quadrupole_coupling_size_MHz": 0.469, "highest_NQR_line_MHz": 0.135}, "Mg4": {"Vzz_1e21_V_per_m2": -0.4, "asymmetry": 0.21, "isotope": "25Mg", "quadrupole_coupling_size_MHz": 1.91, "highest_NQR_line_MHz": 0.57}, "Mg5": {"Vzz_1e21_V_per_m2": null}, "Mg6": {"Vzz_1e21_V_per_m2": -0.82, "asymmetry": 0.43, "isotope": "25Mg", "quadrupole_coupling_size_MHz": 3.96, "highest_NQR_line_MHz": 1.15}, "Mg7": {"Vzz_1e21_V_per_m2": -0.39, "asymmetry": 0.17, "isotope": "25Mg", "quadrupole_coupling_size_MHz": 1.9, "highest_NQR_line_MHz": 0.566}, "V": {"Vzz_1e21_V_per_m2": -0.63, "asymmetry": 0.86, "Vzz_axis": "along a", "isotope": "51V", "quadrupole_coupling_size_MHz": 0.795, "highest_NQR_line_MHz": 0.157}, "Zn": {"Vzz_1e21_V_per_m2": -3.12, "asymmetry": 0.23, "isotope": "67Zn", "quadrupole_coupling_size_MHz": 9.21, "highest_NQR_line_MHz": 2.73}}}, "ground_state": {"method": "r²SCAN", "program": "dft", "energy_above_hull_meV_per_atom": 57, "magnetic_order": "antiferromagnetic"}, "notes_on_the_results": {"notes": ["In 10²¹ V/m², Vzz comes out as −0.15 (asymmetry 0.62) at Mg1 and +0.13 (asymmetry 0.76) at Mg5. That isn't given as a value, since it changes much with the k-points.", "At V, a coarser mesh of k-points changes the gradient by 17%.", "By Löwdin's projections, V's d orbitals hold 4.21 electrons, and dxy + dx²−y² − (dxz + dyz)/2 − dz² is −0.04, with z along the axis of Vzz. These counts move charge from anions to cations, so they compare only between sites with like neighbours, and to about 0.03 electron. A positive imbalance makes Vzz more positive, but uneven p orbitals, which aren't counted, often outweigh it.", "At Mg2, Mg3, Mg4, Mg6, Mg7 and Zn, a coarser mesh of k-points may change the gradient by up to a quarter, or by 0.04 × 10²¹ V/m² where it is small.", "The gradients are those of the magnetic state, whose order, uneven filling of the orbitals or slight distortion can give a site a gradient or an asymmetry that the structure's symmetry forbids. Where it makes a site's atoms differ, the largest is given. Vzz runs from +0.10 to +0.13 at Mg5 and from −0.82 to −0.80 at Mg6. An NQR line leaves out the hyperfine field of that order, which would split it.", "Where the asymmetry is near 1, Vzz's sign and axis say little.", "The remaining notes are on the crystal's structure and ground state.", "A non-collinear magnetic order, of which none was calculated, is likely to be lower.", "In its magnetic order, a distortion shifts atoms by up to 0.01 Å, which is averaged out in the structure that is given."]}, "run_times": {"this_property": ["r²SCAN single point with electric field gradients, 2 runs (32 atoms, spin-polarised): 1.8 min (80 k-points) and 4.6 min (160 k-points) on 16 vCPUs (Intel Xeon).", "r²SCAN single point (32 atoms, 324 k-points, spin-polarised): 4.0 min on 16 vCPUs (AMD EPYC).", "Together these used 2.8 vCPU-hours."]}}